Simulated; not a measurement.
{"formula": "MgAl2O4", "space_group": "Fd-3m", "property": "Seebeck coefficient against doping and temperature", "of": {"carriers": "electrons"}, "method": {"name": "Boltzmann equation at a constant relaxation time, on r²SCAN's bands with spin–orbit coupling", "program": "The DFT code and BoltzTraP2 26.3.1", "known_error": "In our only tests with gaps over 1 eV in r²SCAN, on three oxides and TiCoSb, whose gaps reach 2.2 eV, it fell short of all 14 measured coefficients, typically by a third."}, "notes": ["BoltzTraP2 interpolated the bands from 79 k-points that symmetry leaves distinct, and misses further points near the edges by about 1 meV.", "Each mass is that of one parabolic band with as many electrons and the same conductivity or Seebeck coefficient.", "While one sign of carrier conducts, the coefficient depends on how the relaxation time changes with energy, and not on its length. The second set of values has scattering in proportion to the density of states, which in doped crystals missed measurements by more, nearly always falling short, and sometimes had the wrong sign.", "The highest power factor is sought among the dopings of 10¹⁷ to 10²¹ per cm³ that give the coefficient the carriers' own sign, and leave the Fermi level within 0.5 eV of the gap.", "Doping only moves the Fermi level in the static crystal's bands, which is crude at 10²¹ per cm³. Phonon drag and polarons are left out, and whether the crystal can be so doped or so heated isn't calculated.", "The remaining notes are on the crystal's structure and ground state.", "The gap in r²SCAN is typically 20 to 30% too narrow, by our tests."], "caution": "Some of these results are doubtful; see the notes after them.", "values": {"net_doping_per_cm3": [1e+18, 1e+19, 1e+20, 1e+21], "seebeck_coefficient_microvolt_per_K": {"300 K": [-374, -186, -55, null], "600 K": [-464, -269, -104, null], "900 K": [-517, -321, -142, null]}, "seebeck_coefficient_with_scattering_by_density_of_states_microvolt_per_K": {"300 K": [-325, -146, -34, null], "600 K": [-416, -224, -70, null], "900 K": [-468, -273, -102, null]}, "conductivity_over_relaxation_time_1e18_per_ohm_m_s": {"300 K": [0.07, 0.7, 6.7, null], "600 K": [0.069, 0.68, 6.6, null], "900 K": [0.067, 0.67, 6.5, null]}, "fermi_level_above_the_conduction_band_bottom_eV": {"300 K": [-0.05, 0.03, 0.19, null], "600 K": [-0.15, -0.02, 0.18, null], "900 K": [-0.27, -0.09, 0.16, null]}, "conductivity_mass_in_electron_masses": {"300 K": [0.4, 0.4, 0.42, null], "600 K": [0.41, 0.41, 0.43, null], "900 K": [0.42, 0.42, 0.44, null]}, "seebeck_mass_in_electron_masses": {"300 K": [0.39, 0.4, 0.4, null], "600 K": [0.4, 0.4, 0.4, null], "900 K": [0.4, 0.4, 0.41, null]}, "highest_power_factor_over_relaxation_time_1e10_W_per_m_K2_s": {"300 K": 2.6, "600 K": 7.2, "900 K": 13}, "doping_at_that_power_factor_per_cm3": {"300 K": 2e+19, "600 K": 6e+19, "900 K": 1e+20}, "seebeck_coefficient_at_that_power_factor_microvolt_per_K": {"300 K": -130, "600 K": -131, "900 K": -135}, "gap_of_these_bands_eV": 6.19}, "structure": {"origin_choice": 2, "cell": {"a": 8.084}, "sites": [["Mg", "8a", 0.125, 0.125, 0.125], ["Al", "16d", 0.5, 0.5, 0.5], ["O", "32e", 0.2636, 0.2636, 0.2636]], "relaxed_in": "r²SCAN", "starting_structure": "a measured one from the Crystallography Open Database"}, "ground_state": {"method": "r²SCAN", "program": "dft", "energy_above_hull_meV_per_atom": 0, "magnetic_order": "none"}, "notes_on_the_results": {"notes": ["The bands have a gap of 6.19 eV, against a gap of 6.20 eV without spin–orbit coupling.", "Within 0.3 eV of their bottom, the conduction bands have minima at Γ (one valley).", "A null Seebeck coefficient at one doping is where the Fermi level would lie over 0.5 eV beyond the gap, which wasn't calculated."]}, "run_times": {"this_property": ["r²SCAN+SOC single point with band energies, 2 runs (14 atoms, 4×4×4 k-mesh): 7 s (bands at 20 k-points) and 29 s (bands at 73 k-points) on 16 vCPUs (AMD EPYC).", "r²SCAN+SOC single point with band energies (14 atoms, 4×4×4 k-mesh, bands at 10 k-points): 22 s on 4 vCPUs (AMD EPYC).", "BoltzTraP2, band interpolation and Boltzmann transport (14 atoms, 12 bands, 79 irreducible k-points): 19 s on 4 vCPUs (Intel Xeon).", "BoltzTraP2, band interpolation and search for valleys (14 atoms, 12 bands, 79 irreducible k-points): 4 s on 4 vCPUs (AMD EPYC).", "Together these used 13 vCPU-minutes."]}}